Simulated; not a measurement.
{"material": "amorphous Nb₅₃Ti₄₇ oxide", "nominal_atomic_percent": {"Nb": 16.23, "O": 69.37, "Ti": 14.4}, "how_its_cells_were_made": "The learned potential PET-MAD-S 1.6 cooled 6 melts of about 98 atoms (starting temperature 3100 to 3800 K) at 69 to 84 K/ps, with its pressure corrected to DFT's, to 45% of their starting temperature, and then to 300 K in a few ps. VASP, in r²SCAN+rVV10 without spin, then relaxed each glass's atoms and volume at 0 K. Springs kept the hot anions from pairing. So fast a quench leaves more disorder than a real glass has, and the composition may really crystallise or unmix.", "cell": "Number 5 of 6. One cell's values scatter about the glass's.", "atoms_in_the_cell": {"Nb": 16, "O": 68, "Ti": 14}, "structure": {"method": "A learned potential's quench, last relaxed in r²SCAN+rVV10 by our DFT code.", "cubic_cell_side_angstrom": 10.88, "positions_angstrom": {"Nb": [[0.79, 5.8, 5.71], [1.34, 10.03, 10.13], [3.93, 8.28, 9.8], [4.13, 1.24, 6.81], [4.88, 6.69, 1.93], [6.75, 3.09, 7.56], [10.13, 2.55, 7.13], [9.99, 7.17, 2.67], [9.53, 3.71, 2.09], [1.62, 2.54, 1.37], [6.8, 10.41, 9.6], [1.26, 10.42, 6.32], [8.52, 5.39, 5.75], [7.28, 2.8, 3.94], [4.41, 2.43, 2.99], [1.72, 10.28, 2.86]], "O": [[10.59, 2.2, 1.0], [10.28, 4.01, 5.94], [8.5, 4.32, 3.75], [3.35, 10.21, 10.33], [10.75, 1.04, 6.3], [3.25, 4.58, 8.81], [8.04, 10.2, 8.14], [1.43, 10.35, 8.25], [9.65, 8.28, 9.03], [7.1, 3.23, 9.46], [2.98, 9.64, 5.96], [6.22, 2.21, 2.08], [10.38, 10.61, 10.22], [1.06, 5.54, 7.57], [0.58, 4.09, 2.2], [9.88, 8.06, 1.02], [8.79, 8.31, 3.59], [1.8, 4.82, 4.57], [7.47, 9.02, 10.62], [7.85, 0.93, 10.72], [2.95, 3.62, 2.6], [1.72, 7.39, 5.58], [8.57, 4.27, 7.74], [4.25, 1.13, 4.29], [5.5, 3.66, 3.87], [7.32, 3.76, 5.73], [0.95, 2.92, 8.03], [9.66, 2.34, 9.12], [4.98, 2.85, 6.59], [3.45, 9.67, 3.12], [2.2, 3.63, 10.77], [5.99, 4.9, 7.81], [7.75, 9.3, 5.91], [5.06, 8.25, 5.08], [0.79, 9.91, 4.39], [5.38, 5.11, 1.08], [9.29, 5.67, 1.9], [8.29, 1.8, 6.99], [1.17, 9.63, 1.24], [8.38, 3.52, 0.57], [3.61, 1.4, 8.58], [6.4, 7.3, 2.72], [5.35, 9.39, 9.03], [3.88, 5.86, 6.16], [1.47, 1.25, 2.85], [10.58, 4.72, 9.87], [10.06, 6.2, 4.66], [4.77, 3.01, 10.59], [10.6, 9.2, 6.62], [3.89, 7.66, 7.82], [7.19, 1.21, 4.88], [7.25, 6.52, 5.11], [5.53, 0.7, 10.64], [3.56, 1.56, 1.42], [2.94, 5.79, 1.04], [8.15, 6.07, 10.07], [5.37, 10.7, 6.2], [9.06, 6.78, 6.95], [8.77, 2.14, 2.85], [4.55, 6.37, 9.79], [2.03, 8.21, 9.87], [6.22, 1.15, 8.0], [4.5, 8.12, 0.74], [6.28, 9.87, 3.61], [3.68, 6.43, 3.38], [2.38, 1.21, 6.18], [1.73, 1.09, 10.72], [0.98, 6.93, 2.81]], "Ti": [[8.8, 7.75, 10.46], [9.64, 1.31, 10.55], [8.78, 4.45, 9.65], [1.29, 4.36, 8.96], [6.48, 2.35, 0.18], [9.1, 8.6, 7.26], [7.08, 8.27, 4.24], [2.18, 5.52, 2.79], [4.4, 5.7, 7.89], [3.68, 1.22, 10.39], [3.9, 4.74, 10.7], [4.73, 9.99, 4.44], [7.24, 0.18, 6.49], [3.55, 7.64, 6.0]]}}, "density": {"method": "The volume that VASP's r²SCAN+rVV10 gave after the learned potential's quench.", "known_error": "It was 4% from the measured density (root mean square) in 45 oxide glasses and dense films.", "g_per_cm3": 4.18}, "thermal_conductivity": {"method": "Calculated by the harmonic theory of Allen and Feldman, in r²SCAN+rVV10 without spin, by our plane-wave PAW DFT code. That relaxed the cell's atoms again at its volume, to 0.003 eV/Å, and found its force constants by perturbation theory, at 500 eV and Γ. They were interpolated to 4×4×4 wavevectors, with the long-ranged forces of the Born charges. A mode's diffusivity sums its couplings to the others by the heat flux, and we gave that sum's delta function a Gaussian's standard deviation of 1.2 meV, which is four spacings of the lower half of the modes. The modes have Bose–Einstein statistics, and the structure is frozen at every temperature. Anharmonicity, the long free paths of sound waves, any electrons' heat and a film's interfaces are left out.", "known_error": "It usually reads low, and it failed its check on films. For about 55 bulk oxide glasses at room temperature, it gave a median 0.8 of the measured value, and 0.65 to 1.1 for eight in ten. About a quarter of those were measured as diffusivities, which we multiplied by our own heat capacities. For 19 oxide and nitride films the median was 0.8 too, but that range was 0.5 to 1.6, and it predicted the changes between one laboratory's films no better than assuming none. In–Zn and In–Ga–Zn oxides read 0.45 to 0.75, and no oxide of Hf or Zr could be checked. Other temperatures are nearly unchecked, and the cold values can be much lower still, as Si₃N₄'s was at 100 K.", "cautions": ["Some of these results are doubtful; see the notes after them."], "at_300_k_w_per_m_k": 0.884, "along_x_y_and_z_at_300_k_w_per_m_k": [0.933, 0.844, 0.876], "by_temperature_w_per_m_k": {"100 K": 0.426, "150 K": 0.599, "200 K": 0.725, "250 K": 0.817, "300 K": 0.884, "400 K": 0.972, "500 K": 1.02, "600 K": 1.05}, "notes_on_the_results": {"cautions": ["In this cell, some interpolated modes away from Γ are imaginary, and are left out."]}}, "dielectric_response": {"method": "Perturbation theory in r²SCAN+rVV10 by our DFT code, on a shifted 2×2×2 mesh, with the ions' part from the harmonic modes at Γ. One soft mode can dominate that part in a cell.", "known_error": "These weren't themselves checked against measurements. In 356 oxide cells both constants were a median 2% above those of a method in VASP, whose static constant erred by about 25% against measured oxides. That one was 1.6 to 1.8 times too high for five of nine films with much La or Zr, and only 0.4 to 0.6 of the four highest measured constants, those of Nb₂O₅, SrTa₂O₆, LaLuO₃ and a bismuth borate.", "electronic_dielectric_constant": 4.99, "static_dielectric_constant": 25.0, "mean_born_charges_e": {"Nb": 6.33, "O": -2.58, "Ti": 5.28}}, "run_times": ["r²SCAN+rVV10 relaxation, perturbation theory with a field and Allen–Feldman sums in our DFT code (98 atoms): 607 s on 16 vCPUs (AMD EPYC)."]}